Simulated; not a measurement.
{"formula": "CsHSO4", "space_group": "P2_1/c", "property": "orbital make-up of the electronic states", "method": {"name": "r²SCAN, with Löwdin's projections of the states", "program": "our DFT code", "known_error": "In our tests on 61 crystals, our DFT code and VASP agreed within 0.05 eV on a centre and 1 point on a share nine times in ten, but another choice of orbitals often changes a share by 10 to 60% of itself, and typically moves a centre by 0.1 eV, or by 0.3 for an early metal's d and 0.7 for a metal's p."}, "notes": ["Our DFT code projects the states on free atoms' orbitals, made orthogonal by Löwdin's method, and our own script averages over energy, so counts and shares are approximate.", "A shell's centre is the mean energy of the middle 80% of its filled states, over all its element's atoms, and its marks are the means around their 10% and 90% points. Its count includes its share of the bonds, so a formally empty shell has one too.", "Energies are from the valence-band top, and states are counted down to −12 eV, or −17 for Cs 5p. A shell may have gaps between its marks, so its centre is a mean and needn't be a level. Weight in a distant band can pull a mark far out, and the centre too.", "The shares of the highest filled and the lowest empty state are means over any states that are degenerate with them. Those within 0.3 eV can differ, since a flatter band nearby can outweigh that state.", "The empty d shell of Cs isn't projected on, so the other atoms' shares take in part of that weight.", "These states are calculated without spin–orbit coupling, which would split Cs 5p.", "The remaining notes are on the crystal's structure and ground state.", "The gap in r²SCAN is typically 20 to 30% too narrow, by our tests."], "caution": "Some of these results are doubtful; see the notes after them.", "values": {"filled_shells": {"Cs 5p": {"electrons_per_atom": 6.0, "centre_eV": -5.48, "lower_mark_eV": -6.1, "upper_mark_eV": -4.6}, "H 1s": {"electrons_per_atom": 0.4, "centre_eV": -8.17, "lower_mark_eV": -10.0, "upper_mark_eV": -3.7}, "S 3p": {"electrons_per_atom": 1.3, "centre_eV": -5.89, "lower_mark_eV": -8.8, "upper_mark_eV": -3.4}, "O 2p": {"electrons_per_atom": 4.9, "centre_eV": -2.71, "lower_mark_eV": -7.0, "upper_mark_eV": -0.2}}, "shares_within_0.3_eV_of_the_valence_band_top_percent": {"O 2p": 99, "the rest": 1}, "shares_within_0.3_eV_of_the_conduction_band_bottom_percent": {"O 2p": 4, "H 1s": 4, "the rest": 92}, "shares_of_the_highest_filled_state_percent": {"O 2p": 98, "the rest": 2}, "shares_of_the_lowest_empty_state_percent": {"H 1s": 4, "O 2p": 3, "the rest": 94}}, "structure": {"cell": {"a": 7.783, "b": 8.172, "c": 7.732, "beta": 110.61}, "sites": [["Cs", "4e", 0.2147, 0.1292, 0.2088], ["H", "4e", 0.3701, 0.7049, 0.9529], ["S", "4e", 0.2479, 0.6316, 0.2216], ["O", "4e", 0.1025, 0.7507, 0.142], ["O", "4e", 0.1951, 0.0014, 0.8167], ["O", "4e", 0.3323, 0.5729, 0.0901], ["O", "4e", 0.4134, 0.727, 0.368]], "relaxed_in": "r²SCAN", "starting_structure": "a measured one from the Crystallography Open Database"}, "ground_state": {"method": "r²SCAN", "program": "our DFT code", "energy_above_hull_meV_per_atom": 0, "magnetic_order": "none"}, "notes_on_the_results": {"notes": ["What a shell has below the lowest energy that is counted, as in the 2s bands of N, O and F, is left out, so its count can be short. That limit may run through a band here, so the marks and centres of H 1s may depend on it.", "The highest energy at which Cs 5p holds most of the states is −5.03 eV, with no empty range between that and the next filled states.", "The rest of the states lies in shells that aren't named, such as most elements' outer s, or in no orbital, as between the atoms. At the conduction-band bottom it is so large that the named shells are a poor description. Most metals' empty p shells aren't projected on, so their neighbours' counts and shares take in part of that weight."]}, "run_times": {"this_property": ["Our DFT code, r²SCAN single point with density of states (28 atoms, 48 k-points, 448-point k-mesh for the density of states): 52 s on 16 vCPUs (AMD EPYC)."]}}